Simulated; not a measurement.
{"formula": "Li6Gd(BO3)3", "space_group": "P2_1/c", "property": "a calculation that gave no result", "of": {"calculation": "magnetocrystalline anisotropy", "settings": {"functional": "r2SCAN", "self-consistent": true}}, "method": {"name": "magnetocrystalline anisotropy, for the crystal as relaxed in r²SCAN", "program": "dft"}, "notes": ["The remaining notes are on the crystal's structure and ground state.", "The gap in r²SCAN is typically 20 to 30% too narrow, by our tests.", "r²SCAN can choose the wrong magnetic order, or give one to a crystal that really has none."], "caution": "The crystal's structure or ground state is in some doubt; see the notes after the results.", "structure": {"cell": {"a": 7.207, "b": 16.4, "c": 6.672, "beta": 105.39}, "sites": [["Li", "4e", 0.0588, 0.2042, 0.0479], ["Li", "4e", 0.0463, 0.5298, 0.1704], ["Li", "4e", 0.1933, 0.0346, 0.0556], ["Li", "4e", 0.2141, 0.7056, 0.8664], ["Li", "4e", 0.362, 0.5518, 0.9193], ["Li", "4e", 0.4288, 0.5031, 0.3243], ["Gd", "4e", 0.4194, 0.1898, 0.8477], ["B", "4e", 0.058, 0.1142, 0.6882], ["B", "4e", 0.2121, 0.6199, 0.4981], ["B", "4e", 0.4158, 0.1344, 0.3382], ["O", "4e", 0.0351, 0.5874, 0.4126], ["O", "4e", 0.0738, 0.1971, 0.726], ["O", "4e", 0.1072, 0.5772, 0.9245], ["O", "4e", 0.221, 0.0676, 0.7707], ["O", "4e", 0.2368, 0.7015, 0.5544], ["O", "4e", 0.3472, 0.1839, 0.1667], ["O", "4e", 0.3777, 0.5729, 0.538], ["O", "4e", 0.4135, 0.0521, 0.3236], ["O", "4e", 0.5035, 0.6728, 0.9733]], "relaxed_in": "r²SCAN", "starting_structure": "a measured one from the Crystallography Open Database"}, "ground_state": {"method": "r²SCAN", "program": "dft", "energy_above_hull_meV_per_atom": 6, "magnetic_order": "antiferromagnetic", "kind_of_order_is_decided_in_this_method": false}, "notes_on_the_results": {"notes": ["The anisotropy is not settled, since the spins' response to spin–orbit coupling comes out unstable. An unstable response may be the method's fault, or the calculated collinear order may be no minimum.", "The remaining notes are on the crystal's structure and ground state.", "The magnetic order is undecided, since the lowest states are too close to rank with confidence.", "The gap depends on the order: in r²SCAN and on the same k-points, another state, with a net moment of 3.5 μB per formula unit, has a gap that is 0.06 eV narrower."]}, "run_times": {"this_calculation": ["r²SCAN single point with force-theorem magnetic anisotropy, stopped by an error, 3 runs (76 atoms, 16 k-points, spin-polarised): 4.7 to 19 min each on 16 vCPUs, summing to 36 min."]}}